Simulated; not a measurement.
{"formula": "Sr2NiCu3Ge4", "space_group": "P-4m2", "property": "optical response and colour of a metal", "method": {"name": "r²SCAN", "program": "dft", "known_error": "In our tests on 21 metals, its reflectance near 633 nm missed the measured one by 4 percentage points in the median, but by 19 to 28 in copper, TiN and AuAl₂, and in an earlier test by 38 in VN."}, "notes": ["The spectrum is that of independent particles, without local fields or spin–orbit coupling. The free electrons' damping isn't calculated, but taken as 0.1 eV. The transitions between bands are smeared by 0.1 eV, and their lifetimes, which would smooth peaks and dips, are left out.", "A reflectance is a flat surface's at normal incidence, and the colour is that of its mirror reflection in daylight. They and ε are means over polarisations. The film is free-standing and has that mean ε, and the sunlight is AM1.5G. The sphere is far smaller than the wavelength, and a value for a range is a mean over photon energy. The dip is the lowest clear local minimum from 390 to 750 nm, and its place is only rough.", "r²SCAN puts the filled d bands of Cu too high, so any transitions from them begin too low, in a true metal by some tenths of an eV.", "The lowest plasmon is taken as the first energy at which ε₁ rises through zero with an ε₂ under 2, or under 5 if that zero is sharp. The strongest peak of energy loss can lie far higher. Over 8 eV ε₁ often grazes zero, so the plasmon can be many eV wide, and another zero could have counted. Its energy hasn't been tested against measurement."], "values": {"unscreened_plasma_energy_of_free_electrons_eV": 5.25, "least_unscreened_plasma_energy_over_polarisations_eV": 2.78, "polarisation_of_plasmon_and_onset": "across c", "lowest_plasmon_eV": 13.69, "interband_onset_eV": null, "reflectance_percent": {"450 nm": 35, "550 nm": 56, "633 nm": 64, "650 nm": 65}, "permittivity_at_633_nm": {"ε1": -8.3, "ε2": 9.0}, "dip_in_reflectance": {"wavelength_nm": 450, "reflectance_percent": 35}, "interband_ε2": {"0.5 eV": 58, "0.75 eV": 41, "1 eV": 29, "1.25 eV": 28, "1.5 eV": 16, "2 eV": 8.5, "3 eV": 7.9, "5 eV": 8.0}, "plasmonic_quality_−ε1/ε2_at_633_nm": 0.92, "colour_CIELAB": {"L*": 79, "a*": 1, "b*": 20, "C*": 20}, "sunlight_absorbed_by_an_opaque_piece_percent": 35, "daylight_through_a_10_nm_film_percent": 46, "width_of_hyperbolic_range_eV": 0.0, "absorption_of_a_small_sphere_in_water_um2_per_um3": {"400 to 700 nm": 28, "700 to 1350 nm": 4.9}, "mean_interband_ε2_from_800_to_2500_nm": 33}, "structure": {"cell": {"a": 4.243, "c": 10.085}, "sites": [["Sr", "2g", 0, 0.5, 0.2462], ["Ni", "1a", 0, 0, 0], ["Cu", "1b", 0.5, 0.5, 0], ["Cu", "2g", 0, 0.5, 0.6315], ["Ge", "1c", 0.5, 0.5, 0.5], ["Ge", "1d", 0, 0, 0.5], ["Ge", "2g", 0, 0.5, 0.8826]], "relaxed_in": "r²SCAN", "starting_structure": "a calculated one from the Alexandria database"}, "ground_state": {"method": "r²SCAN", "program": "dft", "energy_above_hull_meV_per_atom": 52, "magnetic_order": "none"}, "notes_on_the_results": {"notes": ["The free electrons' plasma energy is 5.25 eV (6.1 across c and 2.8 along c). The plasmon is given for light polarised across c, where the crystal conducts best. That polarisation's ε₁ first rises through zero at 2.72 eV, but with an ε₂ of 6.7 that is too damped to count as a plasmon. The lowest zero that is sharp, or has little loss, is the plasmon at 13.69 eV.", "Up to 8 eV, the mean ε₂ of the transitions between bands has local peaks of 9.2 at 3.7 eV and 9.3 at 4.7 eV. For light polarised across c, the ε₂ of the transitions between bands is already over 1 at 0.3 eV, the lowest energy that is looked at, so no onset is given. A clear window, in which it stays under 1 just above the plasmon, is looked for only where the plasmon lies under 5 eV.", "At 633 nm, by axis, ε is −11 + 8.9i across c and −2.0 + 9.3i along c. Depending on the polarisation, it reflects 72% across c and 46% along c, a contrast of 26 points.", "Between 0.5 and 5 eV, a small sphere of it in water absorbs with its most prominent peak at 2.49 eV, where its cross-section for each volume is 39 μm² per μm³ and ε is −3.0 + 6.0i for the polarisation that absorbs most. By 5 eV that cross-section has risen further, to 65. The sphere's plasmon needs ε₁ near −3.5 and a small ε₂.", "From 3.70 eV to 4.22 eV, ε₁ is negative for one polarisation and positive for another, and that is the widest of several such stretches. But to count as hyperbolic it has to be larger in size than ε₂ in both, and no such range is 0.05 eV wide. Within that stretch it comes nearest at 3.92 eV, where ε is −1.1 + 8.0i across c and 1.8 + 8.6i along c."]}, "run_times": {"this_property": ["r²SCAN single point with independent-particle optics (10 atoms, 294 k-points, 147-point k-mesh for the optics, 147 bands, k·p interpolation between the k-points): 85 s on 4 vCPUs (AMD EPYC)."]}}